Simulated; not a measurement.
{"formula": "VRh6Al", "space_group": "P4/mmm", "property": "magnetic ground state among collinear orders", "method": {"name": "r²SCAN", "program": "dft", "known_error": "On metals of V to Ni other than oxides and halides in our tests, it told rightly whether a magnet has a net moment or is an antiferromagnet in 82 of 96, made strong magnets' net moments 14% too large on average, and gave moments to 13 of 22 that have no magnetic order. Its competing phases and elements may have used any of our builds. Put on one zero, their energies agreed within 0.13 meV per atom in nine of ten, but about one magnetic run in fifty ended in another state."}, "structure": {"cell": {"a": 5.358, "c": 3.771}, "sites": [["V", "1a", 0, 0, 0], ["Rh", "2f", 0, 0.5, 0], ["Rh", "4k", 0.2472, 0.2472, 0.5], ["Al", "1c", 0.5, 0.5, 0]], "relaxed_in": "r²SCAN", "starting_structure": "a calculated one from the Alexandria database"}, "values": {"magnetic_order": "none", "kind_of_order_is_decided_in_this_method": true, "net_moment_μB_per_formula_unit": 0.0}, "ground_state": {"method": "r²SCAN", "program": "dft", "energy_above_hull_meV_per_atom": 30}, "notes_on_the_results": {"notes": ["No lower state came from starting with parallel or opposed spins. The first, coarse run had moments, which died in the relaxation."]}}